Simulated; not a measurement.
{"formula": "Li4Al3Ge3O12I", "space_group": "P-43n", "property": "vacancy", "of": {"defect": "Ge vacancy", "ends_as": "another defect, in which one Li atom has moved into the empty site", "charge": 0}, "method": {"name": "r²SCAN supercell, relaxed in a fixed cell", "program": "dft", "known_error": "In 25 pure metals the vacancy's energy was 0.3 eV from the measured one on average and up to 1.1 eV off, and five vacancies other than O's in compounds with a gap were 0.2 to 1.1 eV too low; no alloy or metallic compound was checked, and of magnetic compounds only two oxides, whose O vacancies were 0.3 and 0.9 eV too high."}, "notes": ["It is in a supercell of 92 atoms that repeats every 12.3 Å.", "In the compound the chemical potential of Ge is at most its element's, and wherever it is lower, the vacancy costs less by as much.", "Only the neutral defect was calculated, though in a crystal with a gap a charged one may cost less.", "The values leave out spin–orbit coupling.", "The remaining notes are on the crystal's structure and ground state.", "The gap in r²SCAN is typically 20 to 30% too narrow, by our tests.", "With spin–orbit coupling a gap in r²SCAN is usually too narrow, so it needn't be nearer the real one than the gap without."], "caution": "Some of these results are doubtful; see the notes after them.", "structure": {"cell": {"a": 8.725}, "sites": [["Li", "8e", 0.1897, 0.1897, 0.1897], ["Al", "6c", 0.25, 0.5, 0], ["Ge", "6d", 0.25, 0, 0.5], ["O", "24i", 0.0926, 0.3602, 0.6404], ["I", "2a", 0, 0, 0]], "relaxed_in": "r²SCAN", "starting_structure": "a calculated one from the Materials Project"}, "values": {"formation_energy_with_its_atom_put_in_its_element_eV": 10.38, "the_same_with_no_atom_moved_eV": 12.76, "element_as": "Ge (space group Fd-3m)", "change_of_net_moment_muB": 0.0}, "ground_state": {"method": "r²SCAN", "program": "dft", "energy_above_hull_meV_per_atom": 0, "magnetic_order": "none"}, "notes_on_the_results": {"notes": ["Relaxing moves the nearest atoms: 4 O by 0.12 to 0.24 Å outwards. One Li atom has left its own site and ends in the empty one. The distances that shorten by 0.4 Å or more, to under 3.6 Å, are 1 Li–O from 6.67 to 1.72 Å, 1 Li–O from 4.57 to 1.74 Å, 1 I–O from 4.51 to 1.89 Å, 1 I–O from 3.95 to 1.91 Å, 1 Li–Li from 6.35 to 2.74 Å, 1 Li–O from 4.49 to 2.12 Å and 25 more, which may include new bonds. Further out, 2 Li and 1 I move by 1.5 to 5.3 Å.", "The crystal's gap in r²SCAN is 3.91 eV, and the vacancy leaves 6.0 electrons in it, about 0.5 eV above the valence band, and 2.0 empty states in it, about 1.7 eV above the valence band, and 2.0 empty states in it, about 2.8 eV above the valence band. Further filled levels lie up to about 0.2 eV above the valence band.", "Many real oxides, nitrides and halides trap a hole on one or two anions beside a cation's vacancy, and a functional without exact exchange tends to spread it. So such a vacancy's empty levels may lie much deeper in the gap, and nothing here shows that it is a shallow acceptor.", "A learned potential (PET-OMat) gave DFT its first guess. It also pushed the atoms around this vacancy to look for other minima, and the lowest that it reached in that way led DFT to a higher form. Five further starting structures for DFT had a new bond or two between the vacancy's anions, or one anion moved into the empty site. Those gave no clearly lower form. The potential also relaxed nearby atoms of other elements into the empty site. Only its lowest result was a further starting structure for DFT, with one Li moved in from 5.0 Å away, though the nearest Li lies at 3.2 Å. That led to the lowest form, in which that Li ends 0.5 Å from the site. A form with the site still empty could persist behind a barrier, which wasn't calculated. Such a search can miss a still lower form. Also relaxed: the same site from a pushed guess, 0.50 eV higher (its largest move is O's 0.96 Å, its shortest new contact is O–O at 1.49 Å and its highest filled level lies about 0.5 eV above the valence band); the same site from a starting structure with bonded anions, 0.94 eV higher (its largest move is O's 1.11 Å, its shortest new contact is O–O at 1.48 Å and its highest filled level lies about 0.6 eV above the valence band); the same site from a starting structure with an anion in the empty site, 1.24 eV higher (its largest move is O's 1.58 Å, its shortest new contact is O–O at 1.43 Å and its highest filled level lies about 0.6 eV above the valence band); the same site from a starting structure with bonded anions, 1.45 eV higher; the same site from the undistorted crystal, 1.94 eV higher. Part of that comparison is only on the relaxation's coarser k-points.", "The remaining notes are on the crystal's structure and ground state.", "The competing phase LiI in space group P6_3mc has its ions in tetrahedra, and isn't the usual form, which is rock salt.", "The ground state's band edges weren't searched for again with spin–orbit coupling, so its gap with that may be too wide."]}, "run_times": {"this_property": ["The learned potential PET-OMat, relaxations of a supercell with a vacancy (91 atoms, 1 defect position): 2.4 min on 16 vCPUs (AMD EPYC).", "r²SCAN relaxation in a fixed cell, 8 runs (91 atoms, 2×2×2 k-mesh): from 22 s (7 steps) to 3.2 min (15 steps) on 16 vCPUs, summing to 9.9 min.", "r²SCAN single point, 17 runs (91 atoms): from 13 s (2×2×2 k-mesh) to 86 s (2×2×2 k-mesh, spin-polarised) on 16 vCPUs, summing to 11 min.", "r²SCAN single point, 2 runs (46 atoms): 20 s (16 k-points) and 22 s (32 k-points) on 4 vCPUs (AMD EPYC).", "r²SCAN relaxation in a fixed cell, 2 runs (2×2×2 k-mesh): 4.7 min (92 atoms, 16 steps) and 8.1 min (91 atoms, 15 steps) on 16 vCPUs (Intel Xeon).", "r²SCAN single point, 4 runs (91 atoms): from 3.2 min (2×2×2 k-mesh, spin-polarised) to 6.6 min (16 k-points) on 4 vCPUs (Intel Xeon), summing to 19 min.", "Together these used 11 vCPU-hours.", "Its runs, timed or not, include those on the perfect crystal, but not any shared ones behind its element's energy.", "Besides those, the learned potential PET-OMat, relaxations with an atom of another element moved into the empty site: 23 min on 16 vCPUs (AMD EPYC), for 64 vacancies at once."]}}